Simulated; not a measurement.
{"formula": "CaGaIrO6", "space_group": "P-31c", "property": "altermagnetism and spin splitting", "method": {"name": "r²SCAN", "program": "dft", "known_error": "Its classing of a given order agreed with a second analysis for all 137 antiferromagnets in our tests, so it is as sure as the calculated order and structure."}, "notes": ["These values belong to the calculated collinear order, which may well not be the real one, and another order would have others.", "The values leave out spin–orbit coupling.", "The remaining notes are on the crystal's structure and ground state.", "Without a U, r²SCAN can turn an insulating oxide or halide with moments into a metal.", "The magnetic orders were compared without spin–orbit coupling, which is strong on Ir, and can change which is lowest.", "r²SCAN can give a metal moments that are too large, or that the real one lacks, and can choose the wrong order."], "caution": "The crystal's structure or ground state is in some doubt; see the notes after the results.", "values": {"is_altermagnet": false, "largest_spin_moment_within_a_sphere_μB": 0.66}, "structure": {"cell": {"a": 5.109, "c": 9.971}, "sites": [["Ca", "2b", 0, 0, 0], ["Ga", "2c", "1/3", "2/3", 0.25], ["Ir", "2d", "2/3", "1/3", 0.25], ["O", "12i", 0.0109, 0.373, 0.6447]], "relaxed_in": "r²SCAN", "starting_structure": "a calculated one from the Alexandria database"}, "ground_state": {"method": "r²SCAN", "program": "dft", "energy_above_hull_meV_per_atom": 85, "magnetic_order": "antiferromagnetic"}, "notes_on_the_results": {"notes": ["In the calculated order, spins are opposed in 2/3 of the Ir–Ir pairs at 5.11 Å and in 2/3 at 5.79 Å. The real crystal's pattern can be another.", "It isn't an altermagnet, since a translation takes one spin's atoms to the other's, which makes the two spins' bands the same at every k-point. None of the orders that were searched is one.", "The remaining notes are on the crystal's structure and ground state.", "In its magnetic order, a distortion strains the crystal by up to 0.6% and shifts atoms by up to 0.03 Å, which is averaged out in the structure that is given."]}}